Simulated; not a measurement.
{"formula": "AuSeO3", "space_group": "P-1", "property": "spin–orbit splittings at the band edges", "method": {"name": "r²SCAN with spin–orbit coupling", "program": "dft", "known_error": "In our tests on 11 semiconductors with no atom heavier than tellurium, r²SCAN's split-off energies were typically 5% under the measured ones (in Carrier and Wei, arXiv:cond-mat/0403409), while its gaps are usually too narrow, and its spin splittings have had only one test against measurement (Sakano et al., arXiv:1205.3005)."}, "notes": ["The bands, and so the gap, were made self-consistent with spin–orbit coupling, with no atom moved.", "The crystal has an inversion, which with time reversal keeps every level twofold, so no band's spins are split.", "Coordinates of k are in the reciprocal axes of the conventional cell.", "The remaining notes are on the crystal's structure and ground state.", "In our tests on compounds of Rh, Ir, Pd, Pt or Au with oxygen or a halogen, the gap in r²SCAN+rVV10 was typically 30 to 50% narrower than HSE06's, which may itself be too wide.", "With spin–orbit coupling a gap in r²SCAN+rVV10 is usually too narrow, so it needn't be nearer the real one than the gap without."], "caution": "The crystal's structure or ground state is in some doubt; see the notes after the results.", "structure": {"cell": {"a": 4.481, "b": 4.754, "c": 7.35, "alpha": 80.81, "beta": 79.92, "gamma": 87.64}, "sites": [["Au", "1a", 0, 0, 0], ["Au", "1b", 0, 0, 0.5], ["Se", "2i", 0.4573, 0.6063, 0.2477], ["O", "2i", 0.1781, 0.6284, 0.1081], ["O", "2i", 0.265, 0.663, 0.4571], ["O", "2i", 0.3893, 0.0554, 0.8208]], "relaxed_in": "r²SCAN+rVV10", "starting_structure": "a calculated one from the Alexandria database"}, "values": {"r²SCAN_gap_without_the_coupling_eV": 1.39, "r²SCAN_gap_with_the_coupling_eV": 1.25, "valence_top_at": "near k = (0.46, 0, 0.13)", "conduction_bottom_at": "zone-boundary point k = (0, 0.5, 0.5)", "valence_spin_splitting_meV": 0, "valence_spin_splitting_coefficient_α_eV_Å": 0, "conduction_spin_splitting_meV": 0, "conduction_spin_splitting_coefficient_α_eV_Å": 0}, "ground_state": {"method": "r²SCAN+rVV10", "program": "dft", "energy_above_hull_meV_per_atom": 33, "magnetic_order": "none"}, "notes_on_the_results": {"notes": ["Without the coupling, neither edge is a threefold level that lies clear of the other bands, so no split-off energy is given.", "The remaining notes are on the crystal's structure and ground state.", "The crystal's relaxation moved far from the starting structure.", "Learned potentials relaxed some other structures of this formula and put them higher, and DFT didn't calculate them, so one may still be lower."]}, "run_times": {"this_property": ["r²SCAN single point (10 atoms, 72 k-points): 12 s on 4 vCPUs (AMD EPYC).", "r²SCAN single point (10 atoms, 280 k-points): 10 s on 16 vCPUs (AMD EPYC).", "r²SCAN single point with band energies (10 atoms, 72 k-points, bands at 239 k-points): 7 s on 16 vCPUs (AMD EPYC).", "r²SCAN single point with band energies (10 atoms, 72 k-points, bands at 67 k-points): 24 s on 4 vCPUs (AMD EPYC).", "r²SCAN+SOC single point with band energies (10 atoms, 72 k-points, with a search for the band edges over many further k-points): 12 s on 16 vCPUs (AMD EPYC).", "Together these used 10 vCPU-minutes."]}}